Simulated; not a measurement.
{"series": "recombinative desorption, as the site changes (reaction: C₂H₅* + H* → C₂H₆(g); crystal: GaP; face: (110); cover of the other sites: none)", "what_changes": "the site", "about": "These values are gathered from the members' own records, and the series may have further members that aren't given here. A pair of members is compared in the methods that have both. The methods disagree on it if two put it in opposite orders, each by more than any stated margin, and it's otherwise too close to tell if one is within that margin. Signs are counted likewise. A percentage is null where the mean size is within the margin. Agreement between methods doesn't show that they're right.", "quantities": [{"quantity": "the barrier from the lowest earlier minimum on the surface to the saddle, in eV", "methods_and_checks": ["Plane-wave PAW DFT on slabs in VASP 6.6.1, with no zero-point terms. A learned potential proposed the structures, r²SCAN+rVV10 converged them, and any other method is a single point on those. This sort of step missed our check against measurements. Against 6 measured barriers to the desorption of H₂ from Si, Ge and diamond, and of HCl and HBr from Ge, with zero-point terms added and the lowest of our mechanisms for each, r²SCAN+rVV10 was off by 0.33 eV on average (15% of their mean size), and too high in 4. On the same structures the error was 0.34 eV (15%) in HSE06-D3(BJ), 0.43 eV (19%) in rev-vdW-DF2, 0.49 eV (21%) in RPBE. Of 8 differences over 0.3 eV between those cases, r²SCAN+rVV10 had the right sign in 8, and was off by 0.63 eV (39%) on average. Most of the references rest on desorption peaks with an assumed prefactor, and are uncertain by about 15%. The largest misses, on diamond, are each for one mechanism. These checks, and any counts of repeated searches, are from calculations in our DFT code, another code. On our DFT code's structures for 81 cases, VASP's barriers and energies differed from that code's by a mean 0.016 eV in r²SCAN+rVV10 (1.4% of their mean size), by 0.009 eV or less in HSE06-D3(BJ) and RPBE (under 1%), and by 0.031 eV in rev-vdW-DF2 (3%). In the 38 quickest of 64 cases that were repeated whole, r²SCAN+rVV10's values differed by a median 0.013 eV (1%). But three of those searches ended with another path or site, and had values up to fourfold, or 1.5 eV, apart. RPBE has no dispersion term, so can put a state that dispersion binds, as it does a large adsorbed molecule, far too high. The methods' agreement is therefore also counted without it."], "members": [{"member": "at two bonded surface atoms (Ga–C₂H₅ and P–H)", "note": "Its own record lists a doubt.", "r²SCAN+rVV10": 1.73, "HSE06-D3(BJ)": 1.82, "rev-vdW-DF2": 1.67, "RPBE": 1.72}, {"member": "at two top atoms that face each other across a trough (Ga–C₂H₅ and P–H)", "r²SCAN+rVV10": 1.18, "HSE06-D3(BJ)": 1.24, "rev-vdW-DF2": 1.15, "RPBE": 1.25}], "agreement": {"margin": 0.03, "all methods but RPBE": {"on_each_member's_sign": {"agree": 2, "disagree": 0}, "on_each_pair's_order": {"agree": 1, "disagree": 0}}, "all methods": {"on_each_member's_sign": {"agree": 2, "disagree": 0}, "on_each_pair's_order": {"agree": 1, "disagree": 0}}, "HSE06-D3(BJ) against r²SCAN+rVV10": {"on_each_member's_sign": {"agree": 2, "disagree": 0}, "on_each_pair's_order": {"agree": 1, "disagree": 0}, "mean_difference": 0.075, "mean_absolute_difference_as_percent_of_the_mean_size": 5.2, "mean_absolute_difference_in_changes_between_members_as_percent_of_their_mean_size": 5.5}, "rev-vdW-DF2 against r²SCAN+rVV10": {"on_each_member's_sign": {"agree": 2, "disagree": 0}, "on_each_pair's_order": {"agree": 1, "disagree": 0}, "mean_difference": -0.045, "mean_absolute_difference_as_percent_of_the_mean_size": 3.1, "mean_absolute_difference_in_changes_between_members_as_percent_of_their_mean_size": 5.5}, "RPBE against r²SCAN+rVV10": {"on_each_member's_sign": {"agree": 2, "disagree": 0}, "on_each_pair's_order": {"agree": 1, "disagree": 0}, "mean_difference": 0.03, "mean_absolute_difference_as_percent_of_the_mean_size": 2.7, "mean_absolute_difference_in_changes_between_members_as_percent_of_their_mean_size": 14.5}}}, {"quantity": "the largest rise on the whole way from the reactants to the products, any desorption included, in eV", "methods_and_checks": ["Plane-wave PAW DFT on slabs in VASP 6.6.1, with no zero-point terms. A learned potential proposed the structures, r²SCAN+rVV10 converged them, and any other method is a single point on those. This sort of step missed our check against measurements. Against 6 measured barriers to the desorption of H₂ from Si, Ge and diamond, and of HCl and HBr from Ge, with zero-point terms added and the lowest of our mechanisms for each, r²SCAN+rVV10 was off by 0.33 eV on average (15% of their mean size), and too high in 4. On the same structures the error was 0.34 eV (15%) in HSE06-D3(BJ), 0.43 eV (19%) in rev-vdW-DF2, 0.49 eV (21%) in RPBE. Of 8 differences over 0.3 eV between those cases, r²SCAN+rVV10 had the right sign in 8, and was off by 0.63 eV (39%) on average. Most of the references rest on desorption peaks with an assumed prefactor, and are uncertain by about 15%. The largest misses, on diamond, are each for one mechanism. These checks, and any counts of repeated searches, are from calculations in our DFT code, another code. On our DFT code's structures for 81 cases, VASP's barriers and energies differed from that code's by a mean 0.016 eV in r²SCAN+rVV10 (1.4% of their mean size), by 0.009 eV or less in HSE06-D3(BJ) and RPBE (under 1%), and by 0.031 eV in rev-vdW-DF2 (3%). In the 38 quickest of 64 cases that were repeated whole, r²SCAN+rVV10's values differed by a median 0.013 eV (1%). But three of those searches ended with another path or site, and had values up to fourfold, or 1.5 eV, apart. RPBE has no dispersion term, so can put a state that dispersion binds, as it does a large adsorbed molecule, far too high. The methods' agreement is therefore also counted without it."], "members": [{"member": "at two bonded surface atoms (Ga–C₂H₅ and P–H)", "note": "Its own record lists a doubt.", "r²SCAN+rVV10": 1.73, "HSE06-D3(BJ)": 1.82, "rev-vdW-DF2": 1.67, "RPBE": 1.72}, {"member": "at two top atoms that face each other across a trough (Ga–C₂H₅ and P–H)", "r²SCAN+rVV10": 1.18, "HSE06-D3(BJ)": 1.24, "rev-vdW-DF2": 1.15, "RPBE": 1.25}], "agreement": {"margin": 0.03, "all methods but RPBE": {"on_each_member's_sign": {"agree": 2, "disagree": 0}, "on_each_pair's_order": {"agree": 1, "disagree": 0}}, "all methods": {"on_each_member's_sign": {"agree": 2, "disagree": 0}, "on_each_pair's_order": {"agree": 1, "disagree": 0}}, "HSE06-D3(BJ) against r²SCAN+rVV10": {"on_each_member's_sign": {"agree": 2, "disagree": 0}, "on_each_pair's_order": {"agree": 1, "disagree": 0}, "mean_difference": 0.075, "mean_absolute_difference_as_percent_of_the_mean_size": 5.2, "mean_absolute_difference_in_changes_between_members_as_percent_of_their_mean_size": 5.5}, "rev-vdW-DF2 against r²SCAN+rVV10": {"on_each_member's_sign": {"agree": 2, "disagree": 0}, "on_each_pair's_order": {"agree": 1, "disagree": 0}, "mean_difference": -0.045, "mean_absolute_difference_as_percent_of_the_mean_size": 3.1, "mean_absolute_difference_in_changes_between_members_as_percent_of_their_mean_size": 5.5}, "RPBE against r²SCAN+rVV10": {"on_each_member's_sign": {"agree": 2, "disagree": 0}, "on_each_pair's_order": {"agree": 1, "disagree": 0}, "mean_difference": 0.03, "mean_absolute_difference_as_percent_of_the_mean_size": 2.7, "mean_absolute_difference_in_changes_between_members_as_percent_of_their_mean_size": 14.5}}}, {"quantity": "the reaction energy, in eV", "methods_and_checks": ["Plane-wave PAW DFT on slabs in VASP 6.6.1, with no zero-point terms. A learned potential proposed the structures, r²SCAN+rVV10 converged them, and any other method is a single point on those. This sort of step missed our check against measurements. Against 6 measured barriers to the desorption of H₂ from Si, Ge and diamond, and of HCl and HBr from Ge, with zero-point terms added and the lowest of our mechanisms for each, r²SCAN+rVV10 was off by 0.33 eV on average (15% of their mean size), and too high in 4. On the same structures the error was 0.34 eV (15%) in HSE06-D3(BJ), 0.43 eV (19%) in rev-vdW-DF2, 0.49 eV (21%) in RPBE. Of 8 differences over 0.3 eV between those cases, r²SCAN+rVV10 had the right sign in 8, and was off by 0.63 eV (39%) on average. Most of the references rest on desorption peaks with an assumed prefactor, and are uncertain by about 15%. The largest misses, on diamond, are each for one mechanism. These checks, and any counts of repeated searches, are from calculations in our DFT code, another code. On our DFT code's structures for 81 cases, VASP's barriers and energies differed from that code's by a mean 0.016 eV in r²SCAN+rVV10 (1.4% of their mean size), by 0.009 eV or less in HSE06-D3(BJ) and RPBE (under 1%), and by 0.031 eV in rev-vdW-DF2 (3%). In the 38 quickest of 64 cases that were repeated whole, r²SCAN+rVV10's values differed by a median 0.013 eV (1%). But three of those searches ended with another path or site, and had values up to fourfold, or 1.5 eV, apart. RPBE has no dispersion term, so can put a state that dispersion binds, as it does a large adsorbed molecule, far too high. The methods' agreement is therefore also counted without it."], "members": [{"member": "at two bonded surface atoms (Ga–C₂H₅ and P–H)", "note": "Its own record lists a doubt.", "r²SCAN+rVV10": 0.19, "HSE06-D3(BJ)": 0.26, "rev-vdW-DF2": 0.11, "RPBE": -0.46}, {"member": "at two top atoms that face each other across a trough (Ga–C₂H₅ and P–H)", "r²SCAN+rVV10": -0.24, "HSE06-D3(BJ)": -0.2, "rev-vdW-DF2": -0.28, "RPBE": -0.87}], "agreement": {"margin": 0.03, "all methods but RPBE": {"on_each_member's_sign": {"agree": 2, "disagree": 0}, "on_each_pair's_order": {"agree": 1, "disagree": 0}}, "all methods": {"on_each_member's_sign": {"agree": 1, "disagree": 1}, "on_each_pair's_order": {"agree": 1, "disagree": 0}}, "HSE06-D3(BJ) against r²SCAN+rVV10": {"on_each_member's_sign": {"agree": 2, "disagree": 0}, "on_each_pair's_order": {"agree": 1, "disagree": 0}, "mean_difference": 0.055, "mean_absolute_difference_as_percent_of_the_mean_size": 25.6, "mean_absolute_difference_in_changes_between_members_as_percent_of_their_mean_size": 7.0}, "rev-vdW-DF2 against r²SCAN+rVV10": {"on_each_member's_sign": {"agree": 2, "disagree": 0}, "on_each_pair's_order": {"agree": 1, "disagree": 0}, "mean_difference": -0.06, "mean_absolute_difference_as_percent_of_the_mean_size": 27.9, "mean_absolute_difference_in_changes_between_members_as_percent_of_their_mean_size": 9.3}, "RPBE against r²SCAN+rVV10": {"on_each_member's_sign": {"agree": 1, "disagree": 1}, "on_each_pair's_order": {"agree": 1, "disagree": 0}, "mean_difference": -0.64, "mean_absolute_difference_as_percent_of_the_mean_size": 297.7, "mean_absolute_difference_in_changes_between_members_as_percent_of_their_mean_size": 4.7}}}]}